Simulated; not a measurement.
{"formula": "KCa2YBr8", "space_group": "P2/m", "property": "refractive index and optical absorption", "method": {"name": "r²SCAN+rVV10 by independent particles, moved to HSE06's gap, without excitons, local fields, phonons or spin–orbit coupling", "program": "dft", "known_error": "In our tests on 54 crystals with direct gaps over 1.2 eV, it missed the refractive index measured below the gap by 3% on average, while Abbe numbers were about a quarter too high, and absorption near the edge was often only half the measured."}, "notes": ["The onsets rest on HSE06's gap, which is too narrow in such halides, and leave out excitons, which lower a real edge and so take back part of that error. In our tests on five, that gap lay from 1.5 eV under the measured edge of absorption to 0.3 above it.", "The remaining notes are on the crystal's structure and ground state.", "The gap of a halide in r²SCAN+rVV10 is typically 25 to 35% too narrow, by our tests."], "caution": "Some of these results are doubtful; see the notes after them.", "structure": {"cell": {"a": 6.555, "b": 8.845, "c": 6.947, "beta": 90.31}, "sites": [["K", "1a", 0, 0, 0], ["Ca", "2l", 0.5, 0.2465, 0.5], ["Y", "1b", 0, 0.5, 0], ["Br", "2m", 0.2621, 0, 0.6327], ["Br", "2n", 0.2507, 0.5, 0.6631], ["Br", "4o", 0.2505, 0.2794, 0.1577]], "relaxed_in": "r²SCAN+rVV10", "starting_structure": "a calculated one from the Alexandria database"}, "values": {"refractive_index_at_long_wavelengths": 1.77, "electronic_permittivity": 3.14, "refractive_index_at_589_nm": 1.81, "refractive_index_at_589_nm_by_polarisation": {"at 33° from c": 1.79, "at 34° from a": 1.82, "along b": 1.82}, "birefringence_at_long_wavelengths": 0.027, "birefringence_at_589_nm": 0.029, "abbe_number": 31, "onset_of_direct_absorption_at_1_per_μm_eV": 5.27, "onset_above_band_gap_eV": 0.09, "onset_of_direct_absorption_at_10_per_μm_eV": 5.55, "direct_absorption_at_589_nm_per_μm": 0, "efficiency_of_an_ideal_solar_cell_0.5_μm_thick_by_direct_absorption_percent": 0.0}, "ground_state": {"method": "r²SCAN+rVV10", "program": "dft", "energy_above_hull_meV_per_atom": 46, "magnetic_order": "none"}, "notes_on_the_results": {"notes": ["Every transition is moved up by 0.76 eV, which makes the least direct gap 5.20 eV, as in HSE06. The band gap in HSE06 is 5.18 eV, and without phonons nothing is absorbed between the two.", "The transition across r²SCAN+rVV10's least direct gap, at Γ, is weak: its Kane energy 2|p|²/m is 0.09 eV, as a mean over polarisations. The first transition at that point whose mean Kane energy is 1 eV or more lies 0.37 eV higher.", "The polarisations' onsets lie close together: their spread, from where one reaches 1 per μm to where all do, is 0.05 eV.", "Up to 12 eV, the mean ε₂, smoothed by 0.1 eV, has peaks of 2.3 at 5.8 eV, 3.9 at 7.5 eV and 4.2 at 8.7 eV.", "Spin–orbit coupling, which is left out, narrows the band gap by 0.10 eV, and may move the onsets by as much."]}, "run_times": {"this_property": ["HSE06 single point with band energies (12 atoms, 16 k-points, bands at 7 k-points): 22 s on 16 vCPUs (Intel Xeon).", "r²SCAN+rVV10 single point with independent-particle optics (12 atoms, 48 k-points, 24-point k-mesh for the optics, 133 bands, k·p interpolation between the k-points): 2.6 min on 4 vCPUs (Intel Xeon).", "r²SCAN+rVV10 single point with independent-particle optics (12 atoms, 48 k-points, 1 k-point for the optics, 48 empty bands): 57 s on 4 vCPUs (Intel Xeon).", "Together these used 20 vCPU-minutes."]}}